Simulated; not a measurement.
{"formula": "Cu2CdSn3S8", "space_group": "R-3m", "property": "electric field gradients and quadrupole couplings", "method": {"name": "r²SCAN", "program": "dft", "known_error": "In our tests on 74 crystals, 83 quadrupole couplings of various elements lay typically 10% from the measured ones, and within 25% four times in five, though small ones can be far off."}, "notes": ["The gradients are for atoms at rest. Vzz is the tensor's principal value of largest size. A coupling is the size of eQVzz/h, for the isotope's tabulated quadrupole moment Q (Stone, IAEA, INDC(NDS)-0833, 2021). A site's number counts its element's sites in the structure's order.", "Spin–orbit coupling is left out, which can move the gradients at and beside Sn. In our tests it moved some heavy elements' by next to nothing, and Bi's in Bi₂Se₃ by over half.", "The remaining notes are on the crystal's structure and ground state.", "r²SCAN puts Cu's and Ag's filled d levels too high, so such a compound's gap is typically 0.6 to 1.1 eV too narrow, and can close."], "caution": "Some of these results are doubtful; see the notes after them.", "values": {"sites": {"Cu": {"Vzz_1e21_V_per_m2": 8.1, "asymmetry": 0.0, "Vzz_axis": "along c", "isotope": "63Cu", "quadrupole_coupling_size_MHz": 43.1, "highest_NQR_line_MHz": 21.5}, "Cd": {"Vzz_1e21_V_per_m2": -2.2, "asymmetry": 0.0}, "Sn": {"Vzz_1e21_V_per_m2": 1.52, "asymmetry": 0.83}, "S1": {"Vzz_1e21_V_per_m2": -4.02, "asymmetry": 0.0, "isotope": "33S", "quadrupole_coupling_size_MHz": 6.75, "highest_NQR_line_MHz": 3.38}, "S2": {"Vzz_1e21_V_per_m2": -5.17, "asymmetry": 0.67, "isotope": "33S", "quadrupole_coupling_size_MHz": 8.68, "highest_NQR_line_MHz": 4.65}}}, "structure": {"cell": {"a": 7.419, "c": 19.313}, "sites": [["Cu", "6c", 0, 0, 0.422], ["Cd", "3a", 0, 0, 0], ["Sn", "9d", 0.5, 0, 0.5], ["S", "6c", 0, 0, 0.2425], ["S", "18h", 0.1611, 0.8389, 0.0898]], "relaxed_in": "r²SCAN", "starting_structure": "a calculated one from the Alexandria database"}, "ground_state": {"method": "r²SCAN", "program": "dft", "energy_above_hull_meV_per_atom": 0, "magnetic_order": "none"}, "notes_on_the_results": {"notes": ["By Löwdin's projections, Cu's d orbitals hold 9.76 electrons, and dxy + dx²−y² − (dxz + dyz)/2 − dz² is −0.09, with z along the axis of Vzz. These counts move charge from anions to cations, so they compare only between sites with like neighbours, and to about 0.03 electron. A positive imbalance makes Vzz more positive, but uneven p orbitals, which aren't counted, often outweigh it.", "Where the asymmetry is near 1, Vzz's sign and axis say little."]}, "run_times": {"this_property": ["r²SCAN single point with electric field gradients (14 atoms, 5×5×5 k-mesh): 15 s on 4 vCPUs (Intel Xeon).", "r²SCAN single point (14 atoms, 5×5×5 k-mesh): 27 s on 4 vCPUs (Intel Xeon).", "Together these used 2.8 vCPU-minutes."]}}